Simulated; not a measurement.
{"material": "amorphous In₅₇Zn₂₉Al₁₄ oxide", "nominal_atomic_percent": {"Al": 5.94, "In": 24.2, "O": 57.54, "Zn": 12.31}, "how_its_cells_were_made": "The learned potential PET-MAD-S 1.6 cooled 6 melts of about 99 atoms (starting temperature 3100 to 3300 K) at 67 to 73 K/ps, with its pressure corrected to DFT's, to 45% of their starting temperature, and then to 300 K in a few ps. VASP, in r²SCAN+rVV10 without spin, then relaxed each glass's atoms and volume at 0 K. Springs kept the hot anions from pairing. So fast a quench leaves more disorder than a real glass has, and the composition may really crystallise or unmix.", "cell": "Number 5 of 6. One cell's values scatter about the glass's.", "atoms_in_the_cell": {"Al": 6, "In": 24, "O": 57, "Zn": 12}, "structure": {"method": "A learned potential's quench, last relaxed in r²SCAN+rVV10 by our DFT code.", "cubic_cell_side_angstrom": 10.775, "positions_angstrom": {"Al": [[3.41, 3.5, 0.08], [10.45, 0.88, 8.48], [2.4, 2.25, 4.81], [7.25, 1.7, 1.76], [0.48, 4.9, 0.61], [2.0, 10.67, 3.2]], "In": [[3.71, 6.33, 7.4], [7.11, 0.18, 9.52], [9.28, 2.99, 10.3], [10.34, 2.48, 3.22], [9.99, 6.07, 3.33], [6.42, 7.16, 3.92], [0.56, 6.38, 8.28], [9.57, 3.79, 6.74], [4.84, 1.34, 6.45], [1.98, 3.43, 7.81], [6.45, 5.15, 1.5], [6.93, 6.08, 6.78], [8.17, 8.11, 1.3], [9.26, 8.29, 6.33], [2.11, 9.15, 8.35], [6.37, 3.63, 9.39], [1.28, 8.23, 1.11], [5.64, 9.07, 6.67], [4.6, 2.12, 2.92], [4.09, 0.54, 9.42], [3.01, 5.59, 2.54], [1.68, 1.18, 0.42], [6.04, 7.64, 9.66], [4.59, 8.99, 1.54]], "O": [[7.87, 9.0, 3.16], [10.27, 8.23, 8.06], [7.99, 6.3, 2.6], [2.24, 4.62, 0.78], [1.95, 7.59, 6.93], [0.04, 2.52, 7.98], [2.78, 2.45, 9.55], [8.95, 5.88, 7.31], [3.33, 4.75, 6.16], [7.36, 7.92, 5.75], [8.76, 0.45, 8.15], [5.98, 0.63, 2.35], [1.36, 7.7, 9.85], [5.92, 5.64, 8.51], [10.27, 9.05, 1.79], [5.63, 1.73, 8.5], [1.23, 9.71, 4.42], [6.04, 7.43, 0.97], [8.42, 9.87, 0.01], [10.24, 7.6, 4.66], [10.55, 4.99, 9.77], [2.81, 3.63, 3.74], [2.63, 9.76, 1.86], [4.06, 10.31, 7.47], [0.7, 1.87, 4.89], [2.54, 5.26, 8.84], [5.03, 7.19, 6.09], [6.37, 0.05, 5.7], [9.44, 10.23, 5.44], [8.26, 3.48, 8.47], [3.2, 7.25, 1.22], [8.83, 1.29, 2.4], [10.37, 4.31, 4.26], [10.5, 1.12, 10.29], [2.37, 10.4, 10.03], [6.64, 3.21, 2.5], [6.7, 5.14, 5.0], [10.47, 3.45, 1.24], [4.96, 4.27, 0.06], [7.77, 4.56, 0.02], [8.53, 2.49, 5.47], [8.17, 7.28, 10.1], [5.13, 8.76, 3.55], [5.35, 10.05, 10.53], [1.76, 6.4, 3.92], [0.65, 4.83, 6.82], [0.21, 6.35, 1.54], [2.91, 2.1, 6.49], [0.82, 0.91, 2.28], [6.93, 9.07, 8.35], [5.01, 5.55, 3.06], [0.83, 10.65, 7.65], [3.21, 0.9, 3.99], [5.33, 2.65, 4.88], [3.52, 2.08, 1.14], [7.4, 1.87, 0.0], [4.06, 7.77, 8.96]], "Zn": [[4.72, 4.58, 4.87], [9.76, 9.36, 3.69], [1.55, 4.91, 5.1], [0.49, 0.17, 5.79], [9.74, 0.07, 1.14], [9.0, 8.84, 9.26], [7.18, 3.31, 4.44], [6.49, 10.21, 3.79], [8.21, 0.74, 6.24], [3.04, 6.57, 10.21], [1.48, 7.92, 5.05], [8.65, 5.6, 9.32]]}}, "density": {"method": "The volume that VASP's r²SCAN+rVV10 gave after the learned potential's quench.", "known_error": "It was 4% from the measured density (root mean square) in 45 oxide glasses and dense films.", "g_per_cm3": 6.12}, "thermal_conductivity": {"method": "Calculated by the harmonic theory of Allen and Feldman, in r²SCAN+rVV10 without spin, by our plane-wave PAW DFT code. That relaxed the cell's atoms again at its volume, to 0.003 eV/Å, and found its force constants by perturbation theory, at 500 eV and Γ. They were interpolated to 4×4×4 wavevectors, with the long-ranged forces of the Born charges. A mode's diffusivity sums its couplings to the others by the heat flux, and we gave that sum's delta function a Gaussian's standard deviation of 1 meV, which is four spacings of the lower half of the modes. The modes have Bose–Einstein statistics, and the structure is frozen at every temperature. Anharmonicity, the long free paths of sound waves, any electrons' heat and a film's interfaces are left out.", "known_error": "It usually reads low, and it failed its check on films. For about 55 bulk oxide glasses at room temperature, it gave a median 0.8 of the measured value, and 0.65 to 1.1 for eight in ten. About a quarter of those were measured as diffusivities, which we multiplied by our own heat capacities. For 19 oxide and nitride films the median was 0.8 too, but that range was 0.5 to 1.6, and it predicted the changes between one laboratory's films no better than assuming none. In–Zn and In–Ga–Zn oxides read 0.45 to 0.75, and no oxide of Hf or Zr could be checked. Other temperatures are nearly unchecked, and the cold values can be much lower still, as Si₃N₄'s was at 100 K.", "cautions": ["Some of these results are doubtful; see the notes after them."], "at_300_k_w_per_m_k": 0.762, "along_x_y_and_z_at_300_k_w_per_m_k": [0.716, 0.753, 0.816], "by_temperature_w_per_m_k": {"100 K": 0.446, "150 K": 0.576, "200 K": 0.663, "250 K": 0.722, "300 K": 0.762, "400 K": 0.81, "500 K": 0.836, "600 K": 0.851}, "notes_on_the_results": {"cautions": ["In this cell, some interpolated modes away from Γ are imaginary, and are left out."]}}, "dielectric_response": {"method": "Perturbation theory in r²SCAN+rVV10 by our DFT code, on a shifted 2×2×2 mesh, with the ions' part from the harmonic modes at Γ. One soft mode can dominate that part in a cell.", "known_error": "These weren't themselves checked against measurements. In 356 oxide cells both constants were a median 2% above those of a method in VASP, whose static constant erred by about 25% against measured oxides. That one was 1.6 to 1.8 times too high for five of nine films with much La or Zr, and only 0.4 to 0.6 of the four highest measured constants, those of Nb₂O₅, SrTa₂O₆, LaLuO₃ and a bismuth borate.", "electronic_dielectric_constant": 4.24, "static_dielectric_constant": 26.8, "mean_born_charges_e": {"Al": 2.67, "In": 3.24, "O": -2.09, "Zn": 2.11}}, "run_times": ["r²SCAN+rVV10 relaxation, perturbation theory with a field and Allen–Feldman sums in our DFT code (99 atoms): 701 s on 16 vCPUs (AMD EPYC)."]}